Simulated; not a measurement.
{"formula": "Ba4PtI3", "space_group": "P2/c", "property": "electric field gradients and quadrupole couplings", "method": {"name": "r²SCAN+rVV10", "program": "dft", "known_error": "In our tests on 74 crystals, none a known magnet or with a U, 83 quadrupole couplings lay typically 10% from the measured ones, but small ones can be far off, and in four salts with nearly degenerate d orbitals Fe's Mössbauer splittings were mostly 1.6 to 3 times too large."}, "notes": ["The gradients are for atoms at rest. Vzz is the tensor's principal value of largest size. A coupling is the size of eQVzz/h, for the isotope's tabulated quadrupole moment Q (Stone, IAEA, INDC(NDS)-0833, 2021). A site's number counts its element's sites in the structure's order.", "Spin–orbit coupling is left out, which can move the gradients at and beside Pt and I. In our tests it moved some heavy elements' by next to nothing, and Bi's in Bi₂Se₃ by over half.", "The gradients are those of the magnetic state, whose order, uneven filling of the orbitals or slight distortion can give a site a gradient or an asymmetry that the structure's symmetry forbids. Where it makes a site's atoms differ, the largest is given. An NQR line leaves out the hyperfine field of that order, which would split it.", "The remaining notes are on the crystal's structure and ground state.", "Without a U, r²SCAN+rVV10 can turn an insulating oxide or halide with moments into a metal.", "r²SCAN+rVV10 can give a metal moments that are too large, or that the real one lacks, and can choose the wrong order."], "caution": "Some of these results are doubtful; see the notes after them.", "values": {"sites": {"Ba1": {"Vzz_1e21_V_per_m2": 3.85, "asymmetry": 0.94, "isotope": "137Ba", "quadrupole_coupling_size_MHz": 22.0, "highest_NQR_line_MHz": 12.5}, "Ba2": {"Vzz_1e21_V_per_m2": -4.62, "asymmetry": 0.38, "isotope": "137Ba", "quadrupole_coupling_size_MHz": 26.4, "highest_NQR_line_MHz": 13.5}, "Pt": {"Vzz_1e21_V_per_m2": null}, "I1": {"Vzz_1e21_V_per_m2": 2.88, "asymmetry": 0.56, "Vzz_axis": "at 75° to its shortest bond (to Ba)", "isotope": "127I", "quadrupole_coupling_size_MHz": 47.9, "highest_NQR_line_MHz": 13.6}, "I2": {"Vzz_1e21_V_per_m2": 2.12, "asymmetry": 0.26, "Vzz_axis": "at 69° to its shortest bond (to Ba)", "isotope": "127I", "quadrupole_coupling_size_MHz": 35.3, "highest_NQR_line_MHz": 10.5}, "I3": {"Vzz_1e21_V_per_m2": -3.15, "asymmetry": 0.41, "Vzz_axis": "along c", "isotope": "127I", "quadrupole_coupling_size_MHz": 52.3, "highest_NQR_line_MHz": 15.2}}}, "structure": {"cell": {"a": 8.879, "b": 9.951, "c": 8.19, "beta": 109.25}, "sites": [["Ba", "4g", 0.201, 0.1031, 0.4987], ["Ba", "4g", 0.2245, 0.338, 0.9698], ["Pt", "2e", 0, 0.8734, 0.25], ["I", "2e", 0, 0.3886, 0.25], ["I", "2f", 0.5, 0.1231, 0.25], ["I", "2f", 0.5, 0.61, 0.25]], "relaxed_in": "r²SCAN+rVV10", "starting_structure": "a calculated one from the Alexandria database"}, "ground_state": {"method": "r²SCAN+rVV10", "program": "dft", "energy_above_hull_meV_per_atom": 3, "magnetic_order": "antiferromagnetic"}, "notes_on_the_results": {"notes": ["In 10²¹ V/m², Vzz comes out as −3.87 (asymmetry 0.28) at Pt. That isn't given as a value, since it's what is left of large parts that cancel, on which our codes have disagreed.", "By Löwdin's projections, I1's p orbital along the axis of Vzz holds 1.75 electrons, and the two across it 1.75 each on average; I2's p orbital along the axis of Vzz holds 1.76 electrons, and the two across it 1.77 each on average; I3's p orbital along the axis of Vzz holds 1.80 electrons, and the two across it 1.78 each on average. These counts move charge from anions to cations, so they compare only between sites with like neighbours, and to about 0.03 electron. In our tests an imbalance of under 0.2 electron followed the gradient poorly.", "At Ba1 and Ba2, a coarser mesh of k-points may change the gradient by up to a quarter, or by 0.04 × 10²¹ V/m² where it is small.", "Where the asymmetry is near 1, Vzz's sign and axis say little."]}, "run_times": {"this_property": ["r²SCAN+rVV10 single point with electric field gradients, 2 runs (16 atoms, spin-polarised): 7.4 min (144 k-points) and 13 min (280 k-points) on 16 vCPUs (Intel Xeon).", "r²SCAN+rVV10 single point (16 atoms, 144 k-points, spin-polarised): 9.6 min on 16 vCPUs (Intel Xeon).", "Together these used 8.1 vCPU-hours."]}}